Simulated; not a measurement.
{"formula": "Mg5Te4Se", "space_group": "P3m1", "property": "surface energy and band edges", "of": {"face": "(1 0 -1 1)", "terminations": ["Te, with Mg at 0.30 Å, Te at 0.74 Å and Mg at 1.04 Å beneath it as cut", "Te, with Mg at 0.50 Å, Te at 0.80 Å and Mg at 1.30 Å beneath it as cut"]}, "method": {"name": "r²SCAN+rVV10 on a slab", "program": "dft"}, "notes": ["The cut isn't flat, but goes round some atoms.", "The cut breaks 5.5 Mg–Te (2.77 to 2.79 Å) and 1.2 Mg–Se (2.67 Å) bonds per nm², for the two new faces together.", "The slab's two sides differ, so its energy and stress are their means, and any pair of numbers is in the order of the terminations.", "The slab is bare and stoichiometric. A learned potential (PET-OMat) chose its cut.", "The values leave out spin–orbit coupling.", "The remaining notes are on the crystal's structure and ground state.", "The gap in r²SCAN+rVV10 is typically 20 to 30% too narrow, by our tests.", "With spin–orbit coupling a gap in r²SCAN+rVV10 is usually too narrow, so it needn't be nearer the real one than the gap without."], "caution": "Some of these results are doubtful; see the notes after them.", "values": {"mean_surface_energy_J_per_m2": null, "ionisation_energy_eV": null, "electron_affinity_eV": null}, "structure": {"cell": {"a": 4.49, "c": 36.491}, "sites": [["Mg", "1a", 0, 0, 0], ["Mg", "1a", 0, 0, 0.1911], ["Mg", "1a", 0, 0, 0.3821], ["Mg", "1a", 0, 0, 0.5881], ["Mg", "1a", 0, 0, 0.794], ["Mg", "1b", "1/3", "2/3", 0.0878], ["Mg", "1b", "1/3", "2/3", 0.2788], ["Mg", "1b", "1/3", "2/3", 0.4851], ["Mg", "1b", "1/3", "2/3", 0.691], ["Mg", "1b", "1/3", "2/3", 0.897], ["Te", "1a", 0, 0, 0.1145], ["Te", "1a", 0, 0, 0.3056], ["Te", "1a", 0, 0, 0.5115], ["Te", "1a", 0, 0, 0.7175], ["Te", "1a", 0, 0, 0.9234], ["Te", "1b", "1/3", "2/3", 0.4085], ["Te", "1b", "1/3", "2/3", 0.6145], ["Te", "1b", "1/3", "2/3", 0.8205], ["Se", "1b", "1/3", "2/3", 0.0175], ["Se", "1b", "1/3", "2/3", 0.2086]], "relaxed_in": "r²SCAN+rVV10", "starting_structure": "a calculated one from the Alexandria database", "slab": {"atoms": 100, "thickness_A": 19.3, "surface_cell": {"a": 4.49, "b": 36.77, "gamma": 86.5}}}, "ground_state": {"method": "r²SCAN+rVV10", "program": "dft", "energy_above_hull_meV_per_atom": 19, "magnetic_order": "none"}, "notes_on_the_results": {"notes": ["As cut, the slab has an electric field inside, from a polar cut or from charge that passes between its sides, and it wasn't relaxed. Another termination of this face needn't have one. Such a field tilts a slab's levels, and makes its energy depend on its thickness. So its figures are unreliable, and none is given as a value."], "on_the_method": {"known_error": "None applies, since it gives no value."}}, "run_times": {"this_property": ["The learned potential PET-OMat, first guess at the structure, which DFT may not use (20 atoms): 14 s on 4 vCPUs (Intel Xeon).", "The learned potential PET-OMat, screening and relaxations of candidate slabs, 4 runs (at most 128 atoms): from 47 s (1 face) to 6.0 min (15 faces) on 16 vCPUs, summing to 13 min.", "r²SCAN+rVV10 relaxation in a fixed cell, 4 runs (cell with vacuum): from 70 s (60 atoms, 4 k-points, 4 steps) to 6.5 min (160 atoms, 3 k-points, 5 steps) on 16 vCPUs (AMD EPYC), summing to 14 min.", "r²SCAN+rVV10 single point, 13 runs: from 45 s (60 atoms, 3 k-points, cell with vacuum) to 9.8 min (100 atoms, 26 k-points, cell with vacuum) on 16 vCPUs (AMD EPYC), summing to 44 min.", "r²SCAN+rVV10 single point, 4 runs (20 atoms): from 59 s to 67 s (both of those: 35 k-points) on 4 vCPUs (AMD EPYC), summing to 4.1 min.", "r²SCAN+rVV10 single point with band energies, 2 runs (cell with vacuum): 8.7 min (100 atoms, 5 k-points, bands at 15 k-points) and 16 min (160 atoms, 3 k-points, bands at 11 k-points) on 16 vCPUs (AMD EPYC).", "r²SCAN+rVV10 single point with band energies (20 atoms, 25 k-points, bands at 1 k-point): 22 s on 4 vCPUs (AMD EPYC).", "HSE06 single point (20 atoms, 25 k-points): 43 s on 16 vCPUs (AMD EPYC).", "HSE06 single point, out of memory (100 atoms, 2 k-points, cell with vacuum): 11 s on 16 vCPUs (AMD EPYC).", "HSE06 single point (60 atoms, 3 k-points, cell with vacuum): 34 min on 32 vCPUs (AMD EPYC).", "Together these used 44 vCPU-hours.", "These runs were for 4 cuts of its faces together."]}}